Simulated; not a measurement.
{"formula": "Ta3N5", "space_group": "Cmcm", "property": "the optical frequencies, with the atoms that move in each", "method": {"name": "lattice dynamics at Γ, starting from the crystal as relaxed in r²SCAN+D4", "program": "our DFT code", "run_in": "r²SCAN+D4", "as_run": ["Our DFT code calculated the vibrations at Γ from displacements in r²SCAN+D4, for the relaxed crystal."], "in_general": "The harmonic frequencies at the zone centre of the primitive cell are calculated in the ground state's own method and magnetic order, for a metal or an insulator. They leave out the longitudinal shift, anharmonicity and the rest of the zone, so they can't show that a crystal is stable. Against 15 or more crystals' measurements, r²SCAN's and HSE06's highest frequency was typically 2 or 3% off, more if soft. Our DFT code gives the force constants, or VASP the forces on displaced atoms, from which our own scripts take them. The scripts impose the crystal's symmetry and the acoustic sum rule, and find the modes."}, "notes": ["Our DFT code calculated the vibrations at Γ from displacements in r²SCAN+D4, for the relaxed crystal."], "structure": {"cell": {"a": 3.866, "b": 10.244, "c": 10.278}, "sites": [["Ta", "4c", 0, 0.1967, 0.25], ["Ta", "8f", 0, 0.1334, 0.5601], ["N", "4c", 0, 0.7631, 0.25], ["N", "8f", 0, 0.047, 0.1189], ["N", "8f", 0, 0.308, 0.074]], "relaxed_in": "r²SCAN+D4", "starting_structure": "a measured one from the Crystallography Open Database"}, "values": {"lowest_optical_vibration_at_Γ_in_cm⁻¹": 88, "highest_vibration_at_Γ_without_the_longitudinal_shift_in_cm⁻¹": 904}, "notes_on_the_results": {"notes": ["Optical vibrations at Γ in cm⁻¹, each with the element that has the largest share of its kinetic energy: 88 (93% Ta), 90 (96% Ta), 91 (93% Ta), 100 (99% Ta), 104 (97% Ta), 121 (99% Ta), 123 (99% Ta), 128 (97% Ta), 141 (99% Ta), 157 (94% Ta), 171 (91% Ta), 184 (97% Ta), 187 (100% N), 201 (95% Ta), 233 (97% Ta), 249 (96% N), 271 (97% Ta), 274 (86% N), 284 (95% N), 307 (94% N), 322 (92% N), 324 (95% N), 404 (95% N), 412 (96% N), 469 (94% N), 474 (95% N), 504 (98% N), 518 (98% N), 524 (96% N), 532 (100% N), 548 (98% N), 550 (97% N), 561 (97% N), 592 (99% N), 595 (98% N), 612 (99% N), 619 (100% N), 697 (96% N), 701 (99% N), 709 (99% N), 751 (99% N), 788 (99% N), 860 (99% N), 873 (99% N), 904 (100% N). In a polar crystal these are the transverse frequencies.", "Each element's frequency in cm⁻¹, if one of its atoms moved in every primitive cell, all in step, with the other atoms held, as a root mean square over sites and directions: Ta 174 and N 566. That leaves out the forces between an atom and its own copies, the nearest 3.9 Å away, so an atom that moved alone could be far faster. The root mean square of all the frequencies at Γ, with the three acoustic ones as zero, is 460 cm⁻¹."]}, "run_times": {"this_calculation": ["Our DFT code, r²SCAN+D4 finite-difference Γ-point phonons with their ground state (16 atoms, 80 k-points): 2.0 min on 16 vCPUs (AMD EPYC)."]}}